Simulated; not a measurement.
{"formula": "LaNi2P4", "space_group": "I4/mmm", "property": "Bader charges", "method": {"name": "r²SCAN, with Bader's analysis of the density", "program": "our DFT code", "known_error": "In our tests on over 100 crystals, our DFT code's and VASP's mean charges of an element differed by 0.01 e in the median, and by about 0.3 e at most, in perchlorates, where our DFT code's match a calculation with all the electrons."}, "notes": ["A Bader charge is not an oxidation state: in a salt it's usually smaller, and in an alloy it also counts how the atoms share the space.", "Our own script averages the atoms' charges, and gives any maximum of the density on a bond between two like atoms of a non-metal or metalloid to those atoms.", "Electrons between the atoms, as in an electride, count as an atom's unless the density has a maximum there."], "structure": {"cell": {"a": 6.553, "c": 5.428}, "sites": [["La", "2a", 0, 0, 0], ["Ni", "4d", 0, 0.5, 0.25], ["P", "8j", 0.2616, 0.5, 0]], "relaxed_in": "r²SCAN", "starting_structure": "a calculated one from the Alexandria database"}, "values": {"mean_charges_e": {"La": 1.73, "Ni": -0.01, "P": -0.43}, "mean_basin_volumes_Å3": {"La": 21.6, "Ni": 12.8, "P": 17.3}}, "ground_state": {"method": "r²SCAN", "program": "our DFT code", "energy_above_hull_meV_per_atom": 45, "magnetic_order": "none"}, "run_times": {"this_property": ["Our DFT code, r²SCAN single point with Bader charges (7 atoms, 9×9×9 k-mesh): 13 s on 4 vCPUs (AMD EPYC)."]}}